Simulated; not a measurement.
{"formula": "PdAg2Zn3", "space_group": "Cmmm", "property": "optical response and colour of a metal", "method": {"name": "r²SCAN", "program": "dft", "known_error": "In our tests on 21 metals, its reflectance near 633 nm missed the measured one by 4 percentage points in the median, but by 19 to 28 in copper, TiN and AuAl₂, and in an earlier test by 38 in VN."}, "notes": ["The spectrum is that of independent particles, without local fields or spin–orbit coupling. The free electrons' damping isn't calculated, but taken as 0.1 eV. The transitions between bands are smeared by 0.1 eV, and their lifetimes, which would smooth peaks and dips, are left out.", "A reflectance is a flat surface's at normal incidence, and the colour is that of its mirror reflection in daylight. They and ε are means over polarisations. The film is free-standing and has that mean ε, and the sunlight is AM1.5G. The sphere is far smaller than the wavelength, and a value for a range is a mean over photon energy. The dip is the lowest clear local minimum from 390 to 750 nm, and its place is only rough.", "r²SCAN puts the filled d bands of Ag too high, so any transitions from them begin too low, in a true metal by some tenths of an eV.", "The lowest plasmon is taken as the first energy at which ε₁ rises through zero with an ε₂ under 2, or under 5 if that zero is sharp."], "values": {"unscreened_plasma_energy_of_free_electrons_eV": 8.66, "least_unscreened_plasma_energy_over_polarisations_eV": 8.53, "polarisation_of_plasmon_and_onset": "none, as they are those of the mean ε", "lowest_plasmon_eV": null, "interband_onset_eV": null, "reflectance_percent": {"450 nm": 32, "550 nm": 90, "633 nm": 94, "650 nm": 95}, "permittivity_at_633_nm": {"ε1": -16, "ε2": 2.0}, "dip_in_reflectance": {"wavelength_nm": 440, "reflectance_percent": 28}, "interband_ε2": {"0.5 eV": 30, "0.75 eV": 7.8, "1 eV": 4.1, "1.25 eV": 2.7, "1.5 eV": 1.9, "2 eV": 0.96, "3 eV": 6.3, "5 eV": 4.6}, "plasmonic_quality_−ε1/ε2_at_633_nm": 7.9, "colour_CIELAB": {"L*": 95, "a*": -10, "b*": 42, "C*": 43}, "sunlight_absorbed_by_an_opaque_piece_percent": 15, "daylight_through_a_10_nm_film_percent": 63, "width_of_hyperbolic_range_eV": 0.0, "absorption_of_a_small_sphere_in_water_um2_per_um3": {"400 to 700 nm": 37, "700 to 1350 nm": 0.62}, "mean_interband_ε2_from_800_to_2500_nm": 6.5}, "structure": {"cell": {"a": 4.371, "b": 13.15, "c": 6.256}, "sites": [["Pd", "4i", 0, 0.3386, 0], ["Ag", "2a", 0, 0, 0], ["Ag", "2d", 0, 0, 0.5], ["Ag", "4j", 0, 0.3352, 0.5], ["Zn", "4l", 0, 0.5, 0.245], ["Zn", "8n", 0, 0.1727, 0.2354]], "relaxed_in": "r²SCAN", "starting_structure": "a calculated one from the Alexandria database"}, "ground_state": {"method": "r²SCAN", "program": "dft", "energy_above_hull_meV_per_atom": 36, "magnetic_order": "none"}, "notes_on_the_results": {"notes": ["The free electrons' plasma energy is 8.66 eV (8.7 along a, 8.5 along b and 8.8 along c). The mean ε₁ first rises through zero at 2.82 eV, but with an ε₂ of 4.1 that is too damped to count as a plasmon. With such a loss a zero counts only if its width is under a fifth of its energy, and this one's width is 0.75 eV. The mean ε has no plasmon up to 24 eV. By axis, the lowest plasmons are: none under 8 eV (a zero at 2.83 eV is too damped) along a, none under 8 eV (a zero at 2.85 eV is too damped) along b and 2.79 eV along c.", "Up to 8 eV, the mean ε₂ of the transitions between bands has a local peak of 8.6 at 3.6 eV. It is already over 1 at 0.3 eV, the lowest energy that is looked at, so no onset is given. But it falls under 1 higher up. Counting only energies below 5 eV, it stays there longest from 1.94 eV, and that stretch ends at 2.19 eV.", "Between 0.5 and 5 eV, a small sphere of it in water absorbs with its most prominent peak at 2.56 eV, where its cross-section for each volume is 125 μm² per μm³ and ε is −3.7 + 1.9i. The sphere's plasmon needs ε₁ near −3.5 and a small ε₂.", "From 7.62 eV to 7.88 eV, ε₁ is negative for one polarisation and positive for another, and that is the widest of several such stretches. But to count as hyperbolic it has to be larger in size than ε₂ in both, and no such range is 0.05 eV wide. Within that stretch it comes nearest at 7.75 eV, where ε is 0.07 + 2.9i along a, 0.08 + 2.9i along b and −0.09 + 2.8i along c."]}, "run_times": {"this_property": ["r²SCAN single point with independent-particle optics (12 atoms, 320 k-points, 80-point k-mesh for the optics, 160 bands, k·p interpolation between the k-points): 2.4 min on 4 vCPUs (Intel Xeon)."]}}